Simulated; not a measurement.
{"formula": "MnHfF6", "space_group": "R-3", "property": "quasiparticle band gap", "method": {"name": "G₀W₀ from r²SCAN, without phonons or spin–orbit coupling, but for the values that name the coupling", "program": "VASP 6.6.1", "known_error": "In our tests on 16 magnetic insulators of 3d metals, G₀W₀ from r²SCAN missed the measured gap, mostly an optical one, by 0.35 eV on average and by 1.1 at worst, and was usually too narrow."}, "notes": ["The d orbitals of Mn are filled as in the ground state, but neither r²SCAN nor G₀W₀ has a U.", "Whether the gap is direct is judged in the zone of the magnetic cell, which is twice as large as the crystal's primitive cell and folds its bands.", "Excitations within a partly filled d shell can absorb light far below this gap.", "VASP gives the quasiparticle levels, in the ground state's magnetic order, and our own scripts extrapolate them in k-points and basis and interpolate them between k-points.", "The remaining notes are on the crystal's structure and ground state.", "r²SCAN+U can choose the wrong magnetic order, or give one to a crystal that really has none."], "caution": "Some of these results are doubtful; see the notes after them.", "structure": {"cell": {"a": 5.602, "c": 14.299}, "sites": [["Mn", "3a", 0, 0, 0], ["Hf", "3b", 0, 0, 0.5], ["F", "18f", 0.0091, 0.4255, 0.2476]], "relaxed_in": "r²SCAN+U (U = 1.7 eV on Mn)", "starting_structure": "a guess, made by putting other elements into a structure that a learned potential had relaxed, and scaling its cell"}, "values": {"band_gap_eV": 8.18, "gap_type": "indirect, but nearly direct", "least_direct_gap_eV": 8.2, "numerical_error_eV": 0.21, "band_gap_with_spin_orbit_eV": 8.19, "band_gap_in_r²SCAN_eV": 4.4, "quasiparticle_weight_at_valence_top": 0.78, "quasiparticle_weight_at_conduction_bottom": 0.86}, "ground_state": {"method": "r²SCAN+U", "program": "our DFT code", "energy_above_hull_meV_per_atom": 0, "band_gap_eV": 5.16, "band_gap_with_spin_orbit_eV": 5.16, "magnetic_order": "antiferromagnetic"}, "notes_on_the_results": {"notes": ["Other k-points, in another valley or along a flat band, lie so near an edge in energy that whether the gap is direct is too close to tell.", "By their charge within the atoms' spheres, the states at the top are 80% Mn d and 12% F p, and those at the bottom 18% Mn d. At the bottom, most of the charge lies between the spheres. At the k-points that were calculated, the lowest empty level with 35% or more of its charge in d orbitals lies 0.49 eV above the bottom. It has 55% in them, with most on Mn. In r²SCAN a d level is the lowest. In these runs r²SCAN's own gap is 4.40 eV, and these two states lie 4.52 eV apart in it. The electrons' permittivity ε∞, in the RPA on r²SCAN's orbitals, is 2.0 on the finest mesh. The quasiparticles' weights Z are 0.78 at the top and 0.86 at the bottom.", "Convergence: meshes of 4 and 8 k-points, with the screening and the empty bands cut off at 100 eV, put the two edge states 8.30 eV apart. Extrapolating the mesh changes that by −0.03 eV, and extrapolating the basis by −0.10 eV. These steps are numerical, and only their sum is G₀W₀'s gap. The basis's effect was found on a coarse mesh, in the chemical cell with parallel spins, with cutoffs of up to 400 eV, and carried to these states by a fit on their orbitals. The gap's numerical error is about ±0.21 eV, mostly from the basis.", "With spin–orbit coupling and the spins along c, the gap is 8.19 eV and the lowest empty d level lies 0.33 eV above the bottom. The shifts are those of like states in self-consistent r²SCAN+U, at the edges' k-points and others near them in energy. That run has a U of 4 eV, starts from the collinear filling of the d orbitals, and tries no other."]}, "run_times": {"this_property": ["VASP, G₀W₀@r²SCAN quasiparticle energies with ground states in r²SCAN+U and r²SCAN, 4 runs (spin-polarised): from 3.1 min (8 atoms, 4 k-points, 336 bands, 100 eV screening cutoff) to 13 min (16 atoms, 2×2×2 k-mesh, 656 bands, 100 eV screening cutoff) on 16 vCPUs, summing to 32 min.", "VASP, G₀W₀@r²SCAN quasiparticle energies with ground states in r²SCAN+U and r²SCAN (8 atoms, 4 k-points, 2,400 bands, 400 eV screening cutoff, spin-polarised): 27 min on 32 vCPUs (AMD EPYC).", "VASP, r²SCAN+U band energies with and without spin–orbit coupling, including ground states in r²SCAN+U and r²SCAN (16 atoms, 4 k-points, spin-polarised): 17 min on 16 vCPUs (AMD EPYC).", "Together these used 27 vCPU-hours."]}}